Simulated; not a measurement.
{"formula": "Pr2Co2Al", "space_group": "C2/c", "property": "magnetic ground state among collinear orders", "method": {"name": "r²SCAN", "program": "our DFT code", "known_error": "On metals of V to Ni other than oxides and halides in our tests, it told rightly whether a magnet has a net moment or is an antiferromagnet in 82 of 96, made strong magnets' net moments 14% too large on average, and gave moments to 13 of 22 that have no magnetic order. Its competing phases and elements may have used any of our builds. Put on one zero, their energies agreed within 0.13 meV per atom in nine of ten, but about one magnetic run in fifty ended in another state."}, "notes": ["The moments are spins alone, and a site's is that within a sphere whose radius is about 0.4 of its atom's shortest bond.", "A real form can lie above another if it is made at high pressure or temperature. DFT can also misrank two forms, as r²SCAN puts rutile above anatase, and hcp Co above bcc.", "Pr is calculated as trivalent, with its 4f electrons held in the core, so their moment and levels are left out. Its PAW file is pslibrary's, regenerated with an added f projector that was set by agreement with VASP.", "r²SCAN puts the magnetic metals Cr, Fe and Co too low in energy beside many of their compounds, so one that has been made can seem unstable, most of all where that element is among its competing phases.", "Plain r²SCAN's moments in the antiferromagnetic metals that we tested were about right where the measured ones are large, but 1 to 2 μB too high where those are about 2 μB or less. Plain r²SCAN also gives moments, small or large, to many metals that have no magnetic order."], "caution": "Some of these results are doubtful; see the notes after them.", "values": {"magnetic_order_without_4f_moments": "antiferromagnetic", "kind_of_order_is_decided_in_this_method": true, "net_moment_without_4f_moments_μB_per_formula_unit": 0.0, "site_moments_without_4f_moments_μB": {"Co": [1.25, -1.25]}, "list_of_orders": [{"order": "the ground state's order (spins opposed in none of the Co–Co pairs at 2.31 Å, all at 3.24 Å, all at 4.27 Å and none at 4.30 Å)", "energy_meV_per_magnetic_atom": -19.0}, {"order": "spins opposed in none of the Co–Co pairs at 2.31 Å, none at 3.24 Å, all at 4.27 Å and all at 4.30 Å", "energy_meV_per_magnetic_atom": -9.9}, {"order": "spins opposed in none of the Co–Co pairs at 2.31 Å, half at 3.24 Å, half at 4.27 Å and none at 4.30 Å", "energy_meV_per_magnetic_atom": -5.6}, {"order": "spins opposed in none of the Co–Co pairs at 2.31 Å, all at 3.24 Å, none at 4.27 Å and all at 4.30 Å", "energy_meV_per_magnetic_atom": -4.8}, {"order": "parallel spins", "energy_meV_per_magnetic_atom": 0}, {"order": "spins opposed in all of the Co–Co pairs at 2.31 Å, none at 3.24 Å, none at 4.27 Å and none at 4.30 Å (0.6 μB on Co)", "energy_meV_per_magnetic_atom": 67}]}, "structure": {"cell": {"a": 9.459, "b": 5.789, "c": 7.761, "beta": 103}, "sites": [["Pr", "8f", 0.1469, 0.1398, 0.1472], ["Co", "8f", 0.1478, 0.355, 0.5059], ["Al", "4e", 0, 0.6162, 0.25]], "relaxed_in": "r²SCAN", "starting_structure": "a measured one from the Crystallography Open Database"}, "ground_state": {"method": "r²SCAN", "program": "our DFT code", "energy_above_hull_meV_per_atom": 105}, "notes_on_the_results": {"notes": ["By their coarse meshes of k-points, the list's energies can be several meV off.", "Another structure of this formula, a measured one (COD 8104101) in space group Immm, lies 6 meV per atom below the crystal.", "Spins are parallel out to 2.30 Å, and opposed in all of the Co–Co pairs at 3.24 Å and in all at 4.23 Å. The spins form (1 0 −1) layers 1.4 to 1.9 Å apart, two up and two down.", "This is the lowest state found from 11 collinear starts. The list's distances and energies, per Co, are from rougher runs with fewer k-points, on the structure relaxed from parallel spins. With the two compared states relaxed and with the full k-points, this state lies 24 meV per Co below parallel spins. The list leaves out further states, from +69 up."]}}